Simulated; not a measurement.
{"formula": "In2Ga3Bi", "space_group": "C2/m", "property": "optical response and colour of a metal", "method": {"name": "r²SCAN", "program": "dft", "known_error": "In our tests on 21 metals, its reflectance near 633 nm missed the measured one by 4 percentage points in the median, but by 19 to 28 in copper, TiN and AuAl₂, and in an earlier test by 38 in VN."}, "notes": ["The spectrum is that of independent particles, without local fields or spin–orbit coupling. The free electrons' damping isn't calculated, but taken as 0.1 eV. The transitions between bands are smeared by 0.1 eV, and their lifetimes, which would smooth peaks and dips, are left out.", "A reflectance is a flat surface's at normal incidence, and the colour is that of its mirror reflection in daylight. They and ε are means over polarisations. The film is free-standing and has that mean ε, and the sunlight is AM1.5G. The sphere is far smaller than the wavelength, and a value for a range is a mean over photon energy.", "The lowest plasmon is taken as the first energy at which ε₁ rises through zero with an ε₂ under 2, or under 5 if that zero is sharp. The strongest peak of energy loss can lie far higher. Over 8 eV ε₁ often grazes zero, so the plasmon can be many eV wide, and another zero could have counted. Its energy hasn't been tested against measurement."], "caution": "The crystal's structure or ground state is in some doubt; see the notes after the results.", "structure": {"cell": {"a": 15.95, "b": 4.351, "c": 10.696, "beta": 124.11}, "sites": [["In", "4i", 0.0227, 0, 0.3769], ["In", "4i", 0.3376, 0, 0.6725], ["Ga", "4i", 0.1245, 0, -0.0625], ["Ga", "4i", 0.2606, 0, 0.8854], ["Ga", "4i", 0.4627, 0, 0.0763], ["Bi", "4i", 0.3129, 0, 0.3545]], "relaxed_in": "r²SCAN", "starting_structure": "a calculated one from the Alexandria database"}, "values": {"unscreened_plasma_energy_of_free_electrons_eV": 4.48, "least_unscreened_plasma_energy_over_polarisations_eV": 3.31, "polarisation_of_plasmon_and_onset": "in the direction in which the crystal conducts best", "lowest_plasmon_eV": 12.43, "interband_onset_eV": null, "reflectance_percent": {"450 nm": 74, "550 nm": 73, "633 nm": 74, "650 nm": 74}, "permittivity_at_633_nm": {"ε1": -21, "ε2": 33}, "interband_ε2": {"0.5 eV": 118, "0.75 eV": 89, "1 eV": 63, "1.25 eV": 55, "1.5 eV": 46, "2 eV": 31, "3 eV": 14, "5 eV": 3.3}, "plasmonic_quality_−ε1/ε2_at_633_nm": 0.63, "colour_CIELAB": {"L*": 89, "a*": 0, "b*": -1, "C*": 1}, "sunlight_absorbed_by_an_opaque_piece_percent": 26, "daylight_through_a_10_nm_film_percent": 13, "width_of_hyperbolic_range_eV": 0.0, "absorption_of_a_small_sphere_in_water_um2_per_um3": {"400 to 700 nm": 8.4, "700 to 1350 nm": 2.5}, "mean_interband_ε2_from_800_to_2500_nm": 70}, "ground_state": {"method": "r²SCAN", "program": "dft", "energy_above_hull_meV_per_atom": 112, "magnetic_order": "none"}, "notes_on_the_results": {"notes": ["The free electrons' plasma energy is 4.48 eV (5.4 at 47° from c, 4.5 along b and 3.3 at 13° from a). The plasmon is given for light polarised in the direction in which the crystal conducts best. With the transitions between bands, the lowest plasmon lies at 12.43 eV, where that polarisation's ε₁ rises through zero and ε₂, with the free electrons' part, is 0.28.", "For light polarised in the direction in which the crystal conducts best, the ε₂ of the transitions between bands is already over 1 at 0.3 eV, the lowest energy that is looked at, so no onset is given. A clear window, in which it stays under 1 just above the plasmon, is looked for only where the plasmon lies under 5 eV.", "At 633 nm, by axis, ε is −31 + 29i at 52° from c, −16 + 39i along b and −14 + 31i at 18° from a. Depending on the polarisation, the reflectance runs from 70 to 80%, a contrast of 10 points.", "The absorption of a small sphere of it in water has no strong, clear peak between 0.5 and 5 eV, but rises to 88 μm² per μm³ by 5 eV. The sphere's plasmon needs ε₁ near −3.5 and a small ε₂.", "From 0.42 eV to 1.21 eV, ε₁ is negative for one polarisation and positive for another. But to count as hyperbolic it has to be larger in size than ε₂ in both, and no such range is 0.05 eV wide. Within that stretch it comes nearest at 0.62 eV, where ε is −88 + 157i at 52° from c and 18 + 85i at 18° from a.", "The remaining notes are on the crystal's structure and ground state.", "The crystal's relaxation moved far from the starting structure."]}, "run_times": {"this_property": ["r²SCAN single point with independent-particle optics (12 atoms, 200 k-points, 100-point k-mesh for the optics, 167 bands, k·p interpolation between the k-points): 66 s on 16 vCPUs (AMD EPYC)."]}}